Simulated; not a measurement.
{"formula": "C14H11ClN2OS", "space_group": "P-1", "property": "band gap under pressure", "method": {"name": "r²SCAN+rVV10, from cells of slightly less and more volume with the shape and atoms relaxed, at 0 K", "program": "dft", "known_error": "In our tests of r²SCAN on nine mostly stiff crystals without moments, the gap's dE/d ln V was on average 1.0 eV from the measured one and its dE/dP 7 meV per GPa, though a soft crystal's error per GPa can be many times that."}, "notes": ["Its molecules, chains or layers are only weakly bound to one another, so the modulus, and any slope per GPa, is rough.", "The remaining notes are on the crystal's structure and ground state.", "In a crystal of molecules, the gap in r²SCAN+rVV10 was typically 35 to 45% narrower than by G₀W₀ in our tests."], "values": {"gap_slope_with_pressure_meV_per_GPa": -92.5, "gap_slope_with_log_volume_eV": 1.05, "least_direct_gap_slope_with_log_volume_eV": 1.33, "hydrostatic_bulk_modulus_GPa": 11.3}, "structure": {"cell": {"a": 3.844, "b": 12.253, "c": 14.765, "alpha": 65.58, "beta": 90.42, "gamma": 82.92}, "sites": [["C", "2i", -0.0024, 0.1392, 0.266], ["C", "2i", 0.0093, 0.1189, 0.1796], ["C", "2i", 0.1079, 0.9471, 0.6469], ["C", "2i", 0.0943, 0.9878, 0.8183], ["C", "2i", 0.2021, 0.0531, 0.6458], ["C", "2i", 0.1998, 0.0738, 0.7314], ["C", "2i", 0.2392, 0.304, 0.0582], ["C", "2i", 0.2521, 0.6175, 0.3537], ["C", "2i", 0.345, 0.6845, 0.258], ["C", "2i", 0.3472, 0.4923, 0.3979], ["C", "2i", 0.3641, 0.297, 0.8949], ["C", "2i", 0.3663, 0.4983, 0.749], ["C", "2i", 0.4598, 0.565, 0.6531], ["C", "2i", 0.4667, 0.3733, 0.7942], ["H", "2i", 0.0746, 0.2212, 0.2654], ["H", "2i", 0.1157, 0.931, 0.5801], ["H", "2i", 0.0924, 1.0042, 0.8852], ["H", "2i", 0.1044, 0.6627, 0.3938], ["H", "2i", 0.1414, 0.1629, 0.0347], ["H", "2i", 0.2061, 0.5435, 0.7868], ["H", "2i", 0.2688, 0.7815, 0.2216], ["H", "2i", 0.2732, 0.4396, 0.4726], ["H", "2i", 0.279, 0.1558, 0.7307], ["H", "2i", 0.3768, 0.662, 0.6181], ["H", "2i", 0.4136, 0.4348, 0.9384], ["O", "2i", 0.3116, 0.1915, 0.9184], ["N", "2i", 0.1201, 0.1967, 0.0879], ["N", "2i", 0.3344, 0.3515, 0.9598], ["S", "2i", 0.287, 0.3836, 0.1244], ["Cl", "2i", 0.3219, 0.1629, 0.5353]], "relaxed_in": "r²SCAN+rVV10", "starting_structure": "a measured one from the Crystallography Open Database"}, "ground_state": {"method": "r²SCAN+rVV10", "program": "dft", "energy_above_hull_meV_per_atom": 236, "band_gap_eV": 2.49, "magnetic_order": "none"}, "notes_on_the_results": {"notes": ["With 2% less and more volume (steps of 0.02 in ln V), and the shape and atoms relaxed, the pressure changes by +0.25 and −0.21 GPa, which is a bulk modulus of 11.3 GPa. Each 1% of volume changes a by 0.47%, b by 0.26% and c by 0.26%, and the angles too.", "The r²SCAN+rVV10 gap changes by −22 meV when squeezed and by +19 meV when stretched, so dE/d ln V is 1.05 eV and dE/dP is −92.5 meV per GPa.", "The least direct gap changes by −27 meV when squeezed and by +26 meV when stretched, so its dE/d ln V is 1.33 eV and its dE/dP is −117.0 meV per GPa."]}, "run_times": {"this_property": ["r²SCAN+rVV10 relaxation in a fixed cell, 11 runs (60 atoms, 72 k-points): from 48 s (3 steps) to 2.5 min (8 steps) on 16 vCPUs (Intel Xeon), summing to 19 min.", "r²SCAN+rVV10 single point with band energies, 3 runs (60 atoms, 20 k-points): from 19 s (bands at 30 k-points) to 24 s (bands at 31 k-points) on 16 vCPUs (Intel Xeon), summing to 63 s.", "Together these used 5.2 vCPU-hours."]}}